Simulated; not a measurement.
{"formula": "Mn2Co4Sn2C", "space_group": "I4/mmm", "property": "magnetic ground state among collinear orders", "method": {"name": "r²SCAN", "program": "dft", "known_error": "On metals of V to Ni other than oxides and halides in our tests, it told rightly whether a magnet has a net moment or is an antiferromagnet in 82 of 96, made strong magnets' net moments 14% too large on average, and gave moments to 13 of 22 that have no magnetic order. Its competing phases and elements may have used any of our builds. Put on one zero, their energies agreed within 0.13 meV per atom in nine of ten, but about one magnetic run in fifty ended in another state."}, "notes": ["The moments are spins alone, and a site's is that within a sphere whose radius is about 0.4 of its atom's shortest bond.", "The values with spin–orbit coupling rest on a further run, with no atom moved and the spins started along c. All the others leave it out.", "r²SCAN puts the magnetic metals Cr, Fe and Co too low in energy beside many of their compounds, so one that has been made can seem unstable, most of all where that element is among its competing phases.", "Plain r²SCAN's moments in the antiferromagnetic metals that we tested were about right where the measured ones are large, but 1 to 2 μB too high where those are about 2 μB or less. Plain r²SCAN also gives moments, small or large, to many metals that have no magnetic order."], "caution": "Some of these results are doubtful; see the notes after them.", "structure": {"cell": {"a": 5.678, "c": 7.011}, "sites": [["Mn", "4e", 0, 0, 0.291], ["Co", "8h", 0.2388, 0.2388, 0], ["Sn", "4d", 0, 0.5, 0.25], ["C", "2a", 0, 0, 0]], "relaxed_in": "r²SCAN", "starting_structure": "a calculated one from the Alexandria database"}, "values": {"magnetic_order": "antiferromagnetic", "kind_of_order_is_decided_in_this_method": false, "net_moment_μB_per_formula_unit": 0.0, "site_moments_μB": {"Mn": [3.12, -3.12], "Co": [1.08, -1.08], "C": [0.11, -0.11]}, "with_spin_orbit": {"sizes_of_spin_moments_μB": {"Mn": 3.12, "Co": 1.08}}, "without_it_on_the_same_k_points": {"sizes_of_spin_moments_μB": {"Mn": 3.12, "Co": 1.09}}, "list_of_orders": [{"order": "the ground state's order (spins opposed in none of the Co–Mn pairs at 2.56 Å, none of the Co–Co pairs at 2.71 Å, all of the Co–Mn pairs at 2.80 Å and all of the Co–Co pairs at 3.51 Å)", "energy_meV_per_magnetic_atom": -24}, {"order": "parallel spins", "energy_meV_per_magnetic_atom": 0}, {"order": "spins opposed in none of the Co–Mn pairs at 2.56 Å, all of the Co–Co pairs at 2.71 Å, half of the Co–Mn pairs at 2.80 Å and half of the Co–Co pairs at 3.51 Å", "energy_meV_per_magnetic_atom": 18.7}, {"order": "spins opposed in all of the Co–Mn pairs at 2.56 Å, none of the Co–Co pairs at 2.71 Å, none of the Co–Mn pairs at 2.80 Å and all of the Co–Co pairs at 3.51 Å (0.4 μB on Co)", "energy_meV_per_magnetic_atom": 170}]}, "ground_state": {"method": "r²SCAN", "program": "dft", "energy_above_hull_meV_per_atom": 101}, "notes_on_the_results": {"notes": ["By their coarse meshes of k-points, the list's energies can be several meV off.", "The magnetic order is undecided, since the lowest states are too close to rank with confidence. One of them has a net moment of 12.0 μB per formula unit, and the values are for another. Spins are parallel out to 2.71 Å, and opposed in all of the Co–Mn pairs at 2.80 Å and in none of the Mn–Mn pairs at 2.93 Å.", "This is the lowest state found from 22 collinear starts. The list's distances and energies, per Mn or Co atom, are from rougher runs with fewer k-points, on one structure close to the final one. With the two compared states relaxed and with the full k-points, this state lies 3.8 meV per Mn or Co atom below parallel spins. The list leaves out further states, from +155 up."]}}